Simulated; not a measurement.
{"series": "Crystals of Ti with 2 ligands bound by 1 Cl, 1 ligand bound by 2 N, 1 ligand bound by 5 C", "what_changes": "the ligands, or the crystal's form", "about": "These values are gathered from the members' own records, and the series may have further members that aren't given here. A pair of members is compared in the methods that have both. The methods disagree on it if two put it in opposite orders, each by more than any stated margin, and it's otherwise too close to tell if one is within that margin. Signs are counted likewise. A percentage is null where the mean size is within the margin. Agreement between methods doesn't show that they're right.", "quantities": [{"quantity": "the static energy of sublimation, in kJ/mol", "methods_and_checks": ["Plane-wave PAW DFT in VASP 6.6.1, at 520 eV, without spin–orbit coupling. rev-vdW-DF2 relaxed the crystal, with its cell and in its starting symmetry unless a mode at Γ proved clearly unstable, and the free molecule. r²SCAN-D4, r²SCAN+rVV10 and, in all but the dearest crystals, PBE0-D4 are single points on those structures. The compound is taken to stay this crystal and to evaporate whole: melting, other crystal forms, the loss of a ligand and decomposition weren't calculated, so a value doesn't show that it can be sublimed. In a check against measurements, rev-vdW-DF2 met our marks for enthalpies and temperatures, but missed our mark for changes between like compounds. They're mostly halides, carbonyls, cyclopentadienyls and β-diketonates, with no amide or alkoxide. Some vibrations, single points and gases' shapes were redone after its first scores. On 69 measured crystals the enthalpy's mean error was 13% in rev-vdW-DF2, 13% in r²SCAN-D4, 19% in r²SCAN+rVV10 and 11% in PBE0-D4, with biases of +8%, +3%, +17% and +3%. Part of that is the measurements', as two of one compound differ by 13% on average, in the 39 that have several. In rev-vdW-DF2 the change between 92 like pairs was off by 14 kJ/mol (81% of its mean size), with the right sign in 40 of the 53 changes of 10 kJ/mol or more. On 29, the kelvins at which a measured pressure is reached were off by 8%, 12%, 8% and 12%, in that order of methods, and the pressures by a mean 1.0, 1.6, 1.0 and 1.7 powers of ten. For the 16 metal-organics, hypothetical packings included, log10 of the calculated pressure over the measured one averaged +1.2, +1.9, +0.1 and +2.4, and 9 M(acac)3's entropies of sublimation were 12 to 20% too high, which r²SCAN+rVV10's high enthalpies offset. Hypothetical packings were off by 24% in 25 enthalpies and 15% in 6 temperatures, in rev-vdW-DF2. The worst temperature, ZrBr4's, was off by -44%."], "members": [{"member": "Ti(C5H5)(C3H3N2)Cl2 (C5H5 is c1cc[cH-]c1; C3H3N2 is c1cn[n-]c1) in Pbca, COD 4302249", "rev-vdW-DF2": 107.8, "r²SCAN-D4": 98.7, "r²SCAN+rVV10": 112.4, "PBE0-D4": 101.2}, {"member": "Ti(C5Me5)(C3H3N2)Cl2 (C5Me5 is Cc1c(C)c(C)[c-](C)c1C; C3H3N2 is c1cn[n-]c1) in P2_1/c, COD 4302246", "rev-vdW-DF2": 126.8, "r²SCAN-D4": 114.1, "r²SCAN+rVV10": 131.9, "PBE0-D4": 112.9}, {"member": "Ti(C5H4tBu)(C5H7N2)Cl2 (C5H4tBu is CC(C)(C)c1cc[cH-]c1; C5H7N2 is Cc1cc(C)[n-]n1) in P-1, COD 1501787", "rev-vdW-DF2": 130.4, "r²SCAN-D4": 115.4, "r²SCAN+rVV10": 134.1, "PBE0-D4": 115.7}, {"member": "Ti(C9H15N2)(C5H5)Cl2 (C9H15N2 is CC(C)c1cc(C(C)C)[n-]n1; C5H5 is c1cc[cH-]c1) in P2_1/c, COD 1501784", "rev-vdW-DF2": 128.9, "r²SCAN-D4": 114.4, "r²SCAN+rVV10": 132.6, "PBE0-D4": 113.0}, {"member": "Ti(C5Me5)(C5H7N2)Cl2 (C5Me5 is Cc1c(C)c(C)[c-](C)c1C; C5H7N2 is Cc1cc(C)[n-]n1) in P-1, COD 4302247", "rev-vdW-DF2": 136.2, "r²SCAN-D4": 121.7, "r²SCAN+rVV10": 141.1, "PBE0-D4": 118.5}, {"member": "Ti(C9H15N2)(C5H4tBu)Cl2 (C9H15N2 is CC(C)c1cc(C(C)C)[n-]n1; C5H4tBu is CC(C)(C)c1cc[cH-]c1) in C2/c, COD 1501788", "rev-vdW-DF2": 140.5, "r²SCAN-D4": 120.5, "r²SCAN+rVV10": 141.3, "PBE0-D4": 118.9}], "agreement": {"margin": 2.0, "all methods": {"on_each_member's_sign": {"agree": 6, "disagree": 0}, "on_each_pair's_order": {"agree": 11, "disagree": 0, "too_close_to_tell": 4}}, "r²SCAN-D4 against rev-vdW-DF2": {"on_each_member's_sign": {"agree": 6, "disagree": 0}, "on_each_pair's_order": {"agree": 11, "disagree": 0, "too_close_to_tell": 4}, "mean_difference": -14.3, "mean_absolute_difference_as_percent_of_the_mean_size": 11.1, "mean_absolute_difference_in_changes_between_members_as_percent_of_their_mean_size": 31.8}, "r²SCAN+rVV10 against rev-vdW-DF2": {"on_each_member's_sign": {"agree": 6, "disagree": 0}, "on_each_pair's_order": {"agree": 12, "disagree": 0, "too_close_to_tell": 3}, "mean_difference": 3.8, "mean_absolute_difference_as_percent_of_the_mean_size": 3.0, "mean_absolute_difference_in_changes_between_members_as_percent_of_their_mean_size": 13.5}, "PBE0-D4 against rev-vdW-DF2": {"on_each_member's_sign": {"agree": 6, "disagree": 0}, "on_each_pair's_order": {"agree": 12, "disagree": 0, "too_close_to_tell": 3}, "mean_difference": -15.1, "mean_absolute_difference_as_percent_of_the_mean_size": 11.7, "mean_absolute_difference_in_changes_between_members_as_percent_of_their_mean_size": 45.3}}}]}